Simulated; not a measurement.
{"formula": "SrSiO3", "space_group": "Pm-3m", "property": "lattice thermal conductivity", "of": {"temperature_K": 300}, "method": {"name": "the phonons' Boltzmann equation with three-phonon, four-phonon and isotope scattering, and wave-like tunnelling between branches, on forces from r²SCAN", "program": "The DFT code, phono3py 4.13 and FourPhonon 1.3, with our own scripts for the force constants", "known_error": "In our test of r²SCAN near 300 K on 44 crystals that are bonded in three dimensions, it lay typically 13% above single crystals' measured values and 50% above polycrystals', and one in ten was off by a factor of 2."}, "notes": ["The crystal is taken as perfectly ordered, and any mixing of its elements on one kind of site, as in a solid solution, would usually lower the conductivity, and greatly if their masses differ widely.", "The conductivity is a mean over directions, for the perfect lattice as it is at 0 K, whether or not that survives to this temperature.", "The force constants were fitted to the forces in 74 randomly displaced supercells, with Born charges found by perturbation theory with r²SCAN.", "The strongest bonds set the cubic forces' share, which says little of a loosely held atom.", "The carriers' medians are weighted by the heat that each mode carries, and that of the free path needn't be the product of the other two. These medians follow whichever modes still carry the heat, so more scattering can raise them.", "Branches are counted from the lowest at each wavevector.", "The phonons' mesh has 2,197 wavevectors, and a listed mode's share of the heat is that of all its equivalent wavevectors together. The modes nearest Γ also stand for the longer waves that the mesh misses, so their shares, and those of the lowest frequencies, depend on the mesh.", "Tunnelling between branches is in the conductivity, and is left out of the shares of the heat and of the medians. Tunnelling isn't calculated again for any figure in grains, with one isotope or without four-phonon scattering.", "The grains' walls are taken to scatter every phonon.", "Wavevectors q are in the reciprocal axes of the conventional cell.", "The remaining notes are on the crystal's structure and ground state.", "The gap in r²SCAN is typically 20 to 30% too narrow, by our tests."], "caution": "The crystal's structure or ground state is in some doubt; see the notes after the results.", "structure": {"cell": {"a": 3.658}, "sites": [["Sr", "1a", 0, 0, 0], ["Si", "1b", 0.5, 0.5, 0.5], ["O", "3c", 0, 0.5, 0.5]], "relaxed_in": "r²SCAN", "starting_structure": "a calculated one from the Materials Project"}, "values": {"conductivity_W_per_m_K": 17, "isotopically_pure_conductivity_W_per_m_K": 17, "conductivity_in_100_nm_grains_W_per_m_K": 11, "lattice_thermal_diffusivity_mm2_per_s": 5.6, "isochoric_heat_capacity_MJ_per_m3_K": 3.07, "heat_carriers": {"median_free_path_nm": 32, "median_speed_km_per_s": 4.8, "median_lifetime_ps": 6.4, "percent_of_heat_capacity_that_carries_half_the_heat": 1.3}, "frequency_below_which_heat_is_carried_cm-1": {"50%": 131, "90%": 379}, "percent_of_heat_by_frequency_cm-1": {"0 to 50": 13, "50 to 100": 25, "100 to 150": 24, "150 to 200": 10, "200 to 250": 1, "250 to 300": 6, "300 to 350": 7, "350 to 400": 6, "400 to 450": 2, "450 to 500": 2, "over 500": 4}, "percent_of_heat_by_branch": {"1": 21, "2": 29, "3": 22, "4": 2, "5": 5, "6": 7, "7 to 15": 15}, "modes_that_carry_the_most_heat": [{"branch": 2, "at": "q = (1/13, 1/13, 0)", "equivalent_wavevectors": 12, "frequency_cm-1": 63, "speed_km_per_s": 6.0, "lifetime_ps": 41, "percent_of_heat": 6.6}, {"branch": 2, "at": "q = (1/13, 0, 0)", "equivalent_wavevectors": 6, "frequency_cm-1": 45, "speed_km_per_s": 6.2, "lifetime_ps": 61, "percent_of_heat": 6.1}, {"branch": 1, "at": "q = (1/13, 0, 0)", "equivalent_wavevectors": 6, "frequency_cm-1": 45, "speed_km_per_s": 6.2, "lifetime_ps": 61, "percent_of_heat": 6.1}, {"branch": 3, "at": "q = (1/13, 1/13, 0)", "equivalent_wavevectors": 12, "frequency_cm-1": 90, "speed_km_per_s": 8.6, "lifetime_ps": 16, "percent_of_heat": 5.0}, {"branch": 3, "at": "q = (2/13, 1/13, 0)", "equivalent_wavevectors": 24, "frequency_cm-1": 132, "speed_km_per_s": 7.3, "lifetime_ps": 11, "percent_of_heat": 3.8}, {"branch": 2, "at": "q = (2/13, 1/13, 0)", "equivalent_wavevectors": 24, "frequency_cm-1": 95, "speed_km_per_s": 5.2, "lifetime_ps": 17, "percent_of_heat": 3.1}, {"branch": 3, "at": "q = (2/13, 1/13, 1/13)", "equivalent_wavevectors": 24, "frequency_cm-1": 148, "speed_km_per_s": 6.7, "lifetime_ps": 9.4, "percent_of_heat": 2.7}, {"branch": 3, "at": "q = (1/13, 1/13, 1/13)", "equivalent_wavevectors": 8, "frequency_cm-1": 114, "speed_km_per_s": 8.5, "lifetime_ps": 14, "percent_of_heat": 2.5}], "heat_capacity_weighted_anharmonic_linewidth_percent_of_frequency": 2.0, "cubic_forces_at_classical_thermal_displacements_percent_of_harmonic": 11, "four_phonon_percent_of_heat_carrying_phonons_scattering": 5, "tunnelling_percent_of_conductivity": 3}, "ground_state": {"method": "r²SCAN", "program": "dft", "energy_above_hull_meV_per_atom": 278, "magnetic_order": "none"}, "notes_on_the_results": {"notes": ["The conductivity would be 6% higher without four-phonon scattering, and 1% lower in the relaxation-time approximation.", "Our own correction for the longest sound waves, which phono3py's mesh samples poorly, gives 12% of the conductivity.", "A separate calculation of its harmonic spectrum, by frozen waves, found no imaginary mode at its own wavevectors.", "The remaining notes are on the crystal's structure and ground state.", "The crystal lies 278 meV per atom above another structure of this formula, a measured one (COD 2006166) in space group C2/c."]}, "run_times": {"this_property": ["Drawing of randomly displaced supercells: 1 s on 4 vCPUs (AMD EPYC).", "r²SCAN single point, 78 runs: from 4 s (20 atoms, 2×2×2 k-mesh) to 24 s (30 atoms, 16 k-points) on 4 vCPUs, summing to 13 min.", "r²SCAN DFPT permittivity and Born charges with their ground state (5 atoms, 256 k-points, 256-point k-mesh for the field's response in a reduced basis): 23 s on 4 vCPUs (AMD EPYC).", "phono3py and FourPhonon, phonon Boltzmann transport with three-phonon scattering and randomly sampled four-phonon processes, after a fit of force constants to given forces (5 atoms, 2,197 three-phonon q-points): 84 s on 16 vCPUs (AMD EPYC).", "Together these used 75 vCPU-minutes."]}}